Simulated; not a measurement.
{"reaction": "[Bi(H₂O)₈]³⁺ + C₅H₇O₂⁻ ⇌ [Bi(C₅H₇O₂)(H₂O)₆]²⁺ + 2 H₂O", "what": "Binding of C₅H₇O₂⁻, to give Bi(III) with 1 × acetylacetonate, at a net charge of +2", "ligand": {"name": "acetylacetonate", "as_a_neutral_molecule": "C₅H₈O₂", "SMILES_without_its_movable_protons,_and_with_its_donors_numbered": "CC(=[O:1])[CH-:3]C(C)=[O:2]"}, "about": "An equilibrium in water at 25 °C and infinite dilution, of the sort that decides what wet etches, cleans and polishes dissolve and keep in solution. A complex here has one central atom, and is given in its lowest form found, with whatever number of bound waters that has. Ions and ligands are crossed to fill series, so many of these species would really precipitate, polymerise or react further, or form too slowly to be seen, and none of that is considered.", "series": ["Binding of C₅H₇O₂⁻, to give M(III) with 1 × acetylacetonate, at a net charge of +2", "Binding of L, with a charge of −1, to give Bi(III) with 1 × L, at a net charge of +2", "Binding of C₅H₇O₂⁻, to give Bi(III) with n × acetylacetonate, at a net charge of +3 − n"], "method": {"solvent": "There are two models of the water, both inside a continuum. The fuller one gives each solute 12 explicit outer waters, beyond any that are bound to its centre. The other has no outer waters. The continuum has no hydrogen bonds, and hydrates small or highly charged ions too weakly, so without outer waters a reaction that neutralises charge is often too favourable by many powers of ten.", "structures": "The learned potential OrbMol-v2, with a cheap continuum and corrections from DFT, searched the number of bound waters, the donors, the protons' places, the shape and the conformation. The lowest forms were then relaxed in B3LYP-D4 by PySCF, in C-PCM water with SMD's radii, with def2-SVP on H to F, def2-TZVP on heavier atoms (less the main groups' f functions), and diffuse functions on N, chalcogens and halogens. They were ranked by their free energy in ωB97M-V, the main method, less 8 kJ/mol for each bound water, which is our estimate of its gain from outer waters. The lowest was given outer waters, as were any close second and any likely form with one or two more bound waters, which may last only among outer ones. The lowest of those was then taken, by that method and the potential's vibrations, or by DFT's own where those were in doubt. It's used in every method. The model with no outer waters uses the form from which that cluster was begun, which needn't be its own lowest. Except under its clusters, a species is described below as it is with no outer waters.", "outer_waters": "The learned potential searched about 250 arrangements of the outer waters on that form, and B3LYP-D4 relaxed the whole of the likeliest cluster in which the solute keeps its protons and ligands. Its vibrations are from one-sided differences of DFT's forces, less the potential's estimate of their anharmonic error. A solute X has the chemical potential of X(H₂O)₁₂, less that of (H₂O)₁₂ at a twelfth of the liquid's concentration. One minimum so stands for the liquid's many arrangements. Bound waters may come off as it relaxes, which leaves more than 12 outer ones, and those further ones are subtracted at water's own chemical potential. The solute's conformation isn't searched again among the waters, so it may keep an inner hydrogen bond that they would really open. A free ligand, or an ion with only water's ligands, usually has the mean of two or three independent searches. Any CCSD(T) value with outer waters is ωB97M-V's, plus what CCSD(T) changes in the reaction without them, in which each proton is for this counted as H₃O⁺ less H₂O. There is none if a species has another form among the waters.", "free_energies": "All methods share the terms for nuclear motion: a rigid rotor with B3LYP-D4's unscaled harmonic vibrations, from differences of its forces, with Grimme's free-rotor entropy for modes under about 100 cm⁻¹. Small imaginary wavenumbers, which waters' nearly free turns often give, count as real. The terms include the spin's multiplicity and the symmetry number, which for a complex and its clusters is that of its donors on the nearest ideal polyhedron, halved if it's chiral and its ligand isn't. A linear complex has the whole molecule's, if that is larger. Other forms, conformers and orbital degeneracy aren't counted. Solutes are at 1 mol/L, and water is the pure liquid.", "energies": "Final energies are single points by PySCF, in the def2-TZVPD basis with density fitting, in SMD's continuum of water at 25 °C, with SMD18's radii for Br and I and at least 2 Å for each metal. Elements past Kr have def2's scalar-relativistic core potentials, and there is no other relativity, no spin–orbit coupling and no counterpoise correction. The second continuum is C-PCM, with 1.2 times the van der Waals radii (1.32 Å for H, and at least 2.4 Å for metals) and no surface tensions. The values in a vacuum are on the same structures. There most ions with two or more negative charges don't bind their last electrons, which only the basis holds in.", "water": "With outer waters, a water molecule's chemical potential is the step from (H₂O)₁₂ to (H₂O)₁₃, by the means of about 16 searches of each. Without them, it's that of one molecule in the continuum, at 55.34 mol/L.", "properties": "Charges, spins and Wiberg's bond orders are of ωB97M-V's orbitals in SMD, in intrinsic atomic orbitals that are built on the free atoms' Hartree–Fock orbitals. The frontier levels are that calculation's too, where the lowest empty one is often a diffuse state, and the dipole is about the centre of mass.", "tests": "Of 464 species that were searched again with twice the starts, 13 came out over 14 kJ/mol lower with outer waters, which is 2.5 powers of ten in a constant, and 13 as much higher. The largest fall was 25 kJ/mol. Of 925 searches of outer waters on ions that had several, 1 ended over 25 kJ/mol above their middle one, or the lower of two. Such a stray is left out, but wouldn't be noticed in a complex with a ligand, which nearly always has only one. In 189 reactions with no outer waters, ωB97M-V/def2-QZVPPD was 2.9 kJ/mol from the main method on average (4.2% of their free energies' mean size). In 189 reactions with no outer waters, ωB97M-V by Psi4 was 0.9 kJ/mol from the main method on average (1.3% of their free energies' mean size).", "runs": "The runs below include those on rival forms, whose warnings needn't apply to the forms that are used."}, "results": [{"model": "with 12 outer waters", "equation": "[Bi(H₂O)₈]³⁺ + C₅H₇O₂⁻ ⇌ [Bi(C₅H₇O₂)(H₂O)₆]²⁺ + 2 H₂O", "known_error": "Against 553 binding constants that were measured, or follow from measured constants, ωB97M-V's values with 12 outer waters were 2.5 powers of ten off on average (50% of their mean size), with a mean error of +1.8. The other methods' average misses were: PBE0-D3(BJ) 3.3, r²SCAN-D4 2.9, CCSD(T) 2.5 (on 131). Between like-charged cases that differ only in the ion or the ligand, the 2741 changes were off by 67% of their measured mean size, and 92% of the 1754 of a power of ten or more had the right sign. Within one oxidation state, the 2708 changes were off by 67% of their measured mean size, and 92% of the 1736 of a power of ten or more had the right sign. The check of ωB97M-V, whose marks were 2 powers of ten, 50% and 85%, was missed. For the 172 with a ligand that we class, like this one, as binding by two donors, the mean error was +2.3, with a standard deviation of 1.8. For the 51 with this case's charges, the mean error was +0.3, with a standard deviation of 2.1. For the 3 with this ion, the mean error was +3.4. For the 27 with this ligand, the mean error was +2.8, with a standard deviation of 1.5.", "scatter": "Independent searches of one solute's outer waters scatter by about 6 kJ/mol, which here is a standard deviation of about 1.4 in the value.", "log₁₀ K of binding": {"ωB97M-V": 10.2, "PBE0-D3(BJ)": 10.7, "r²SCAN-D4": 9.7}, "agreement": "The 3 methods agree in sign, and span 1.0, or 10% of ωB97M-V's value. They share the structures and the model of the water, whose errors aren't in that spread."}, {"model": "with no outer waters", "equation": "[Bi(H₂O)₈]³⁺ + C₅H₇O₂⁻ ⇌ [Bi(C₅H₇O₂)(H₂O)₆]²⁺ + 2 H₂O", "known_error": "Against 553 binding constants that were measured, or follow from measured constants, ωB97M-V's values with no outer waters were 9.3 powers of ten off on average (185% of their mean size), with a mean error of +9.3. The other methods' average misses were: PBE0-D3(BJ) 10.0, r²SCAN-D4 10.1, LC-ωPBE-D3(BJ) 10.4, CCSD(T) 9.1 (on 188). Between like-charged cases that differ only in the ion or the ligand, the 2741 changes were off by 121% of their measured mean size, and 93% of the 1754 of a power of ten or more had the right sign. Within one oxidation state, the 2708 changes were off by 120% of their measured mean size, and 93% of the 1736 of a power of ten or more had the right sign. The check of ωB97M-V, whose marks were 2 powers of ten, 50% and 85%, was missed. For the 172 with a ligand that we class, like this one, as binding by two donors, the mean error was +9.8, with a standard deviation of 4.6. For the 51 with this case's charges, the mean error was +10.5, with a standard deviation of 5.4. For the 3 with this ion, the mean error was +9.9. For the 27 with this ligand, the mean error was +10.1, with a standard deviation of 3.0.", "log₁₀ K of binding": {"ωB97M-V": 18.5, "PBE0-D3(BJ)": 18.5, "r²SCAN-D4": 17.9, "LC-ωPBE-D3(BJ)": 19.1}, "agreement": "The 4 methods agree in sign, and span 1.2, or 6% of ωB97M-V's value. They share the structures and the model of the water, whose errors aren't in that spread.", "in_another_continuum": {"ωB97M-V in C-PCM": 28.4}}], "free_energy's_parts_kJ_per_mol": {"ωB97M-V energy in a vacuum": -1322.3, "ωB97M-V SMD solvation": 1229.8, "B3LYP-D4 nuclear motion, with spin and symmetry": -13.1, "total with no outer waters": -105.5, "ωB97M-V change to the model with outer waters": 47.4, "total with 12 outer waters": -58.1}, "species": [{"species": "[Bi(H₂O)₈]³⁺", "spin": "singlet", "coordination_number": 8, "shape": "square antiprismatic", "bonds_to_the_centre": [{"donor": "H₂O", "B3LYP-D4_lengths_Å": [2.504, 2.509, 2.511, 2.514, 2.514, 2.516, 2.525, 2.53], "ωB97M-V_bond_orders": [0.24, 0.24, 0.23, 0.23, 0.23, 0.23, 0.23, 0.23]}], "ωB97M-V_charges_e": {"Bi": 1.86, "H₂O, on average": 0.14}, "most_positive_proton": {"on": "O", "ωB97M-V_charge_e": 0.435, "B3LYP-D4_bond_length_Å": 0.972}, "ωB97M-V_levels_eV": {"highest filled": -11.112, "lowest empty": 0.342}, "ωB97M-V_dipole_D": 4.78, "ωB97M-V_SMD_solvation_energy_kJ_per_mol": -1848.2, "B3LYP-D4_zero_point_energy_kJ_per_mol": 506.8, "B3LYP-D4_symmetric_stretch_of_the_bonds_to_the_centre_cm⁻¹": 307, "symmetry_number": 8, "searched": {"relaxations by the learned potential": 264, "constitutions ranked by DFT": 14, "forms that DFT began to relax": 6}, "other_forms": [{"form": "[Bi(H₂O)₉]³⁺", "spin": "singlet", "shape": "tricapped trigonal prismatic", "donors": {"H₂O": 9}, "free_energy_above_it_with_no_outer_waters_kJ_per_mol": {"ωB97M-V": 1.1, "PBE0-D3(BJ)": 6.5, "r²SCAN-D4": 0.2, "LC-ωPBE-D3(BJ)": 7.2}}, {"form": "[Bi(H₂O)₇]³⁺", "spin": "singlet", "shape": "capped trigonal prismatic", "donors": {"H₂O": 7}, "free_energy_above_it_with_no_outer_waters_kJ_per_mol": {"ωB97M-V": 16.7, "PBE0-D3(BJ)": 12.4, "r²SCAN-D4": 18.5, "LC-ωPBE-D3(BJ)": 12.3}}], "forms_compared_with_outer_waters": {"about": "Each is from its own search, and as DFT left it. Their free energies are by ωB97M-V and the learned potential's vibrations, and are unsure by about 10 kJ/mol. ", "forms": [{"form": "[Bi(H₂O)₈]³⁺", "spin": "singlet", "shape": "square antiprismatic", "donors": {"H₂O": 8}, "free_energy_kJ_per_mol": 0}, {"form": "[Bi(H₂O)₈]³⁺", "spin": "singlet", "shape": "dodecahedral", "donors": {"H₂O": 8}, "free_energy_kJ_per_mol": 7}]}, "its_clusters_with_outer_waters": [{"hydrogen_bonds_given_to_the_outer_waters": 15, "hydrogen_bonds_taken_from_them": 6, "ωB97M-V_charge_on_them_e": 0.73, "B3LYP-D4_bonds_to_the_centre_Å": {"H₂O": [2.469, 2.471, 2.498, 2.564, 2.564, 2.583, 2.588, 2.599]}, "ωB97M-V_chemical_potential_less_that_with_no_outer_waters_kJ_per_mol": -25.7}, {"hydrogen_bonds_given_to_the_outer_waters": 16, "hydrogen_bonds_taken_from_them": 6, "ωB97M-V_charge_on_them_e": 0.73, "B3LYP-D4_bonds_to_the_centre_Å": {"H₂O": [2.464, 2.497, 2.508, 2.54, 2.566, 2.571, 2.582, 2.61]}, "ωB97M-V_chemical_potential_less_that_with_no_outer_waters_kJ_per_mol": -30.3}]}, {"species": "C₅H₇O₂⁻", "spin": "singlet", "ωB97M-V_most_negative_donor's_charge_e": -0.73, "ωB97M-V_levels_eV": {"highest filled": -7.917, "lowest empty": 1.159}, "ωB97M-V_dipole_D": 3.38, "ωB97M-V_SMD_solvation_energy_kJ_per_mol": -252.1, "B3LYP-D4_zero_point_energy_kJ_per_mol": 285.4, "symmetry_number": 1, "searched": {"relaxations by the learned potential": 176, "constitutions ranked by DFT": 1, "forms that DFT began to relax": 3}, "its_clusters_with_outer_waters": [{"hydrogen_bonds_given_to_the_outer_waters": 0, "hydrogen_bonds_taken_from_them": 6, "ωB97M-V_charge_on_them_e": -0.41, "ωB97M-V_chemical_potential_less_that_with_no_outer_waters_kJ_per_mol": -14.3}, {"hydrogen_bonds_given_to_the_outer_waters": 0, "hydrogen_bonds_taken_from_them": 5, "ωB97M-V_charge_on_them_e": -0.37, "ωB97M-V_chemical_potential_less_that_with_no_outer_waters_kJ_per_mol": -11.1}, {"hydrogen_bonds_given_to_the_outer_waters": 0, "hydrogen_bonds_taken_from_them": 5, "ωB97M-V_charge_on_them_e": -0.37, "ωB97M-V_chemical_potential_less_that_with_no_outer_waters_kJ_per_mol": -7.1}]}, {"species": "[Bi(C₅H₇O₂)(H₂O)₆]²⁺", "spin": "singlet", "coordination_number": 8, "shape": "square antiprismatic", "bonds_to_the_centre": [{"donor": "carbonyl O of C₅H₇O₂", "B3LYP-D4_lengths_Å": [2.29, 2.317], "ωB97M-V_bond_orders": [0.4, 0.37]}, {"donor": "H₂O", "B3LYP-D4_lengths_Å": [2.52, 2.523, 2.601, 2.607, 2.609, 2.731], "ωB97M-V_bond_orders": [0.23, 0.23, 0.18, 0.18, 0.18, 0.13]}], "ωB97M-V_charges_e": {"Bi": 1.8, "C₅H₇O₂": -0.49, "H₂O, on average": 0.11}, "most_positive_proton": {"on": "O", "ωB97M-V_charge_e": 0.433, "B3LYP-D4_bond_length_Å": 0.972}, "ωB97M-V_levels_eV": {"highest filled": -9.154, "lowest empty": 0.431}, "ωB97M-V_dipole_D": 5.81, "ωB97M-V_SMD_solvation_energy_kJ_per_mol": -808.8, "B3LYP-D4_zero_point_energy_kJ_per_mol": 666.9, "symmetry_number": 1, "searched": {"relaxations by the learned potential": 220, "constitutions ranked by DFT": 32, "forms that DFT began to relax": 9}, "other_forms": [{"form": "[Bi(C₅H₇O₂)(H₂O)₅]²⁺", "spin": "singlet", "shape": "pentagonal bipyramidal", "donors": {"carbonyl O of C₅H₇O₂": 2, "H₂O": 5}, "free_energy_above_it_with_no_outer_waters_kJ_per_mol": {"ωB97M-V": -3.7, "PBE0-D3(BJ)": -4.1, "r²SCAN-D4": -1.0, "LC-ωPBE-D3(BJ)": -7.1}}, {"form": "[Bi(C₅H₇O₂)(H₂O)₃]²⁺", "spin": "singlet", "shape": "square pyramidal", "donors": {"carbonyl O of C₅H₇O₂": 2, "H₂O": 3}, "free_energy_above_it_with_no_outer_waters_kJ_per_mol": {"ωB97M-V": -1.1, "PBE0-D3(BJ)": -3.2, "r²SCAN-D4": 6.8, "LC-ωPBE-D3(BJ)": -11.0}}], "B3LYP-D4_harmonic_wavenumbers_cm⁻¹": "23 32 40 54 61 62 70 73 81 87 89 96 100 102 110 118 120 128 132 147 155 157 167 176 177 190 192 200 217 220 238 266 313 365 382 393 395 411 419 426 445 461 470 474 524 525 561 569 667 675 820 950 962 1025 1030 1037 1039 1221 1287 1352 1356 1368 1420 1422 1430 1439 1551 1557 1559 1566 1569 1571 1572 1586 3035 3035 3110 3111 3160 3160 3224 3733 3740 3744 3747 3750 3757 3814 3820 3824 3826 3828 3836", "B3LYP-D4_atoms_Å": "Bi 0.000 0.000 0.000; C -0.022 -3.210 3.316; C -0.482 -1.978 2.586; O 0.201 -1.687 1.536; C -1.576 -1.250 3.077; C -2.127 -0.077 2.530; C -3.294 0.579 3.216; O -1.719 0.513 1.467; H -0.635 -3.427 4.200; H -0.052 -4.070 2.626; H 1.029 -3.076 3.620; H -2.043 -1.629 3.985; H -3.614 0.034 4.113; H -4.136 0.650 2.508; H -3.016 1.609 3.492; O 2.515 -0.225 0.626; O 1.572 1.211 -1.876; O -1.466 1.773 -1.225; O 0.867 -1.898 -1.566; O -1.943 -1.386 -0.819; O 0.805 2.024 1.268; H 2.696 -1.109 0.987; H 3.066 -0.156 -0.172; H 1.774 2.121 -1.606; H 1.094 1.307 -2.716; H -2.198 2.059 -0.654; H -0.958 2.582 -1.406; H 0.580 -2.773 -1.257; H 1.838 -1.929 -1.540; H -2.004 -1.420 -1.788; H -2.788 -1.008 -0.521; H 1.661 1.823 1.683; H 0.204 2.245 2.000", "forms_compared_with_outer_waters": {"about": "Each is from its own search, and as DFT left it. Their free energies are by ωB97M-V and the learned potential's vibrations, and are unsure by about 10 kJ/mol. ", "forms": [{"form": "[Bi(C₅H₇O₂)(H₂O)₆]²⁺", "spin": "singlet", "shape": "dodecahedral", "donors": {"carbonyl O of C₅H₇O₂": 2, "H₂O": 6}, "free_energy_kJ_per_mol": 0}, {"form": "[Bi(C₅H₇O₂)(H₂O)₅]²⁺", "spin": "singlet", "shape": "capped octahedral", "donors": {"carbonyl O of C₅H₇O₂": 2, "H₂O": 5}, "free_energy_kJ_per_mol": 1}]}, "its_clusters_with_outer_waters": [{"hydrogen_bonds_given_to_the_outer_waters": 11, "hydrogen_bonds_taken_from_them": 6, "ωB97M-V_charge_on_them_e": 0.37, "B3LYP-D4_bonds_to_the_centre_Å": {"carbonyl O of C₅H₇O₂": [2.357, 2.359], "H₂O": [2.449, 2.498, 2.525, 2.679, 2.681, 2.743]}, "ωB97M-V_chemical_potential_less_that_with_no_outer_waters_kJ_per_mol": -9.5}], "the_first_cluster's_B3LYP-D4_atoms_Å": "Bi 0.000 0.000 0.000; C 0.612 -2.548 3.834; C -0.146 -1.672 2.876; O 0.330 -1.619 1.680; C -1.302 -1.009 3.313; C -2.185 -0.260 2.516; C -3.506 0.174 3.085; O -1.972 0.069 1.293; H 0.163 -2.561 4.834; H 0.650 -3.575 3.435; H 1.653 -2.189 3.900; H -1.598 -1.172 4.348; H -3.573 -0.011 4.164; H -4.309 -0.388 2.578; H -3.670 1.240 2.872; O 2.642 0.042 0.440; O 1.280 0.975 -2.221; O -1.044 2.179 -0.732; O 0.942 -2.033 -1.473; O -1.895 -0.929 -1.336; O 0.534 1.505 1.856; H 2.863 -0.552 1.174; H 3.086 -0.326 -0.362; H 1.341 1.939 -2.029; H 0.715 0.889 -3.035; H -1.707 2.628 -0.155; H -0.277 2.804 -0.853; H 1.059 -2.814 -0.874; H 1.849 -1.767 -1.741; H -1.674 -1.221 -2.253; H -2.675 -0.340 -1.368; H 1.281 2.102 1.622; H -0.213 2.085 2.172; O 2.775 2.762 0.878; H 2.997 1.822 0.689; H 3.495 3.107 1.428; O -1.455 3.044 2.790; H -2.119 3.173 2.075; H -1.140 3.934 3.009; O -3.169 3.252 0.631; H -3.531 4.068 0.254; H -3.701 2.509 0.262; O -0.298 0.663 -4.402; H -0.527 -0.279 -4.249; H -1.069 1.178 -4.072; O -2.183 2.293 -3.204; H -1.834 2.202 -2.282; H -3.125 2.074 -3.152; O -1.529 4.882 -3.924; H -1.427 4.884 -4.888; H -1.787 3.956 -3.695; O 3.300 -0.733 -2.061; H 4.066 -0.724 -2.653; H 2.702 0.014 -2.324; O 0.719 5.796 -2.641; H -0.101 5.493 -3.108; H 0.441 6.559 -2.113; O 1.171 -3.914 0.456; H 0.971 -3.152 1.049; H 2.085 -4.164 0.659; O 1.182 3.518 -1.250; H 1.831 3.534 -0.516; H 1.123 4.410 -1.674; O -3.954 0.831 -0.381; H -3.331 0.518 0.322; H -4.801 0.403 -0.186; O -0.756 -1.943 -3.577; H -1.033 -2.781 -3.977; H -0.058 -2.160 -2.909"}], "run_times": ["a search by a learned potential (OrbMol-v2, with a cheap continuum), with single points by B3LYP-D4 in C-PCM water in PySCF, 3 runs (3 to 28 atoms): 18 to 416 s each on 8 vCPUs (AMD EPYC).", "relaxation of the likeliest forms by B3LYP-D4 in C-PCM water, in PySCF (28 atoms): 1,050 s on 8 vCPUs (AMD EPYC).", "a search by a learned potential (OrbMol-v2, with a cheap continuum), with single points and forces by B3LYP-D4 in C-PCM water in PySCF (28 atoms): 463 s on 8 vCPUs (AMD EPYC).", "relaxation of the likeliest forms by B3LYP-D4 in C-PCM water, in PySCF, 2 runs (3 to 14 atoms): 17 to 129 s each on 4 vCPUs (AMD EPYC).", "vibrations by B3LYP-D4 in C-PCM water, in PySCF, 2 runs (3 to 14 atoms): 5 to 218 s each on 4 vCPUs (AMD EPYC).", "def2-TZVPD single points in PySCF, in four functionals in SMD water, and in ωB97M-V also in C-PCM and a vacuum, 9 runs (3 to 28 atoms): 11 to 1,709 s each on 4 vCPUs (AMD EPYC, Intel Xeon).", "vibrations by B3LYP-D4 in C-PCM water, in PySCF, 6 runs (22 to 33 atoms): 353 to 1,742 s each on 16 vCPUs (AMD EPYC, Intel Xeon).", "a search of outer waters by a learned potential (OrbMol-v2, with a cheap continuum), 9 runs (50 to 69 atoms): 949 to 1,553 s each on 32 vCPUs (AMD EPYC, Intel Xeon).", "relaxation with outer waters by B3LYP-D4 in C-PCM water, in PySCF, 7 runs (50 to 64 atoms): 524 to 1,197 s each on 16 vCPUs (AMD EPYC, Intel Xeon).", "def2-TZVPD single points in PySCF, in three functionals in SMD water, 6 runs (61 to 69 atoms): 803 to 1,867 s each on 32 vCPUs (AMD EPYC, Intel Xeon).", "vibrations with outer waters by B3LYP-D4 in C-PCM water, in PySCF, 16 runs (50 to 69 atoms): 952 to 4,397 s each on 32 vCPUs (AMD EPYC, Intel Xeon).", "def2-TZVPD single points in PySCF, in three functionals in SMD water, 3 runs (50 atoms): 1,127 to 1,220 s each on 16 vCPUs (AMD EPYC).", "a search by a learned potential (OrbMol-v2, with a cheap continuum), with single points and forces by B3LYP-D4 in C-PCM water in PySCF (36 atoms): 704 s on 16 vCPUs (Intel Xeon).", "relaxation of the likeliest forms by B3LYP-D4 in C-PCM water, in PySCF (33 atoms): 1,309 s on 16 vCPUs (AMD EPYC).", "def2-TZVPD single points in PySCF, in four functionals in SMD water, and in ωB97M-V also in C-PCM and a vacuum, 2 runs (30 to 33 atoms): 835 to 1,093 s each on 8 vCPUs (AMD EPYC).", "relaxation with outer waters by B3LYP-D4 in C-PCM water, in PySCF, 2 runs (66 to 69 atoms): 933 to 958 s each on 32 vCPUs (AMD EPYC)."]}